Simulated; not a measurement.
{"formula": "Ca5P8", "space_group": "C2/m", "property": "surface energy and band edges", "of": {"face": "(0 1 0)", "termination": "Ca, with Ca at 0.11 Å and 2 P at 0.27 Å beneath it as cut"}, "method": {"name": "r²SCAN on a slab, with HSE06 for the band edges that are marked so", "program": "dft", "known_error": "In our tests on ten faces, ionisation energies were on average 0.4 eV off in HSE06 and 0.8 in r²SCAN, and up to 1.1 and 1.7 too low (MgO), and seven faces' affinities 0.3 and 0.4 eV off on average, and up to 0.9 and 1.2; the surface energy is untested."}, "notes": ["The cut breaks 16.3 Ca–P (2.95 to 3.03 Å) bonds per nm², for the two new faces together.", "The slab is bare and stoichiometric. A learned potential (PET-OMat) chose its cut and starting positions, from which r²SCAN relaxed it, with its middle held. A reconstruction may have been missed.", "The remaining notes are on the crystal's structure and ground state.", "The gap in r²SCAN is typically 20 to 30% too narrow, by our tests."], "values": {"surface_energy_J_per_m2": 0.73, "ionisation_energy_eV": 3.63, "electron_affinity_eV": 2.21, "ionisation_energy_hse06_eV": 3.92, "electron_affinity_hse06_eV": 2.04, "gap_at_face_eV": 1.41, "tensile_surface_stress_averaged_over_directions_N_per_m": 0.3, "outer_atoms_move_out_from_slab_middle_A": {"Ca": -0.2}}, "structure": {"cell": {"a": 6.911, "b": 11.901, "c": 7.487, "beta": 108.2}, "sites": [["Ca", "2a", 0, 0, 0], ["Ca", "4g", 0, 0.325, 0], ["Ca", "4h", 0, 0.1654, 0.5], ["P", "4i", 0.2784, 0, 0.7422], ["P", "4i", 0.4475, 0, 0.3366], ["P", "8j", 0.2315, 0.3476, 0.7401]], "relaxed_in": "r²SCAN", "starting_structure": "a calculated one from the Materials Project", "slab": {"atoms": 39, "thickness_A": 17.9, "surface_cell": {"a": 6.91, "b": 7.49, "gamma": 108.2}}}, "ground_state": {"method": "r²SCAN", "program": "dft", "energy_above_hull_meV_per_atom": 0, "magnetic_order": "none"}, "run_times": {"this_property": ["The learned potential PET-OMat, first guess at the structure, which DFT may not use (13 atoms): 8 s on 4 vCPUs (AMD EPYC).", "The learned potential PET-OMat, screening and relaxations of candidate slabs, 3 runs (at most 128 atoms): from 35 s (1 face) to 7.2 min (15 faces) on 16 vCPUs, summing to 10 min.", "r²SCAN relaxation in a fixed cell, 5 runs (cell with vacuum): from 18 s (39 atoms, 9 k-points, 4 steps) to 59 s (78 atoms, 6 k-points, 5 steps) on 16 vCPUs (AMD EPYC), summing to 3.3 min.", "r²SCAN relaxation in a fixed cell (52 atoms, 4 k-points, cell with vacuum, 8 steps): 4 s on one H100 GPU.", "r²SCAN single point, 2 runs (52 atoms, cell with vacuum): 3 s (9 k-points) and 3 s (12 k-points) on one H100 GPU.", "r²SCAN single point, 5 runs: from 12 s (13 atoms, 144 k-points) to 27 s (13 atoms, 108 k-points) on 4 vCPUs, summing to 1.7 min.", "r²SCAN single point, 5 runs (cell with vacuum): from 18 s (52 atoms, 4 k-points) to 46 s (78 atoms, 9 k-points) on 16 vCPUs (AMD EPYC), summing to 2.4 min.", "r²SCAN single point with band energies, 3 runs (cell with vacuum): from 37 s (39 atoms, 9 k-points, bands at 20 k-points) to 99 s (78 atoms, 12 k-points, bands at 14 k-points) on 16 vCPUs (AMD EPYC), summing to 3.6 min.", "r²SCAN single point with band energies, 2 runs (13 atoms, bands at 1 k-point): 9 s (3×3×3 k-mesh) and 14 s (63 k-points) on 4 vCPUs (AMD EPYC).", "HSE06 single point with band energies (13 atoms, 63 k-points, bands at 5 k-points): 35 s on 16 vCPUs (AMD EPYC).", "HSE06 single point, 3 runs (4 k-points, cell with vacuum): from 2.5 min (26 atoms) to 81 min (52 atoms) on 16 vCPUs (AMD EPYC), summing to 2.4 h.", "Together these used 43 vCPU-hours and 10 s of an H100.", "These runs were for 3 cuts of its faces together."]}}